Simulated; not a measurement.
{"formula": "YAu", "space_group": "Pm-3m", "property": "relaxed structure and formation energy", "method": {"name": "r²SCAN", "program": "our DFT code", "known_error": "On alloys and other crystals with few anions or none in our tests, it missed measured formation enthalpies by 0.05 eV per atom and volumes by 1.5% on average. Its competing phases and elements may have used one too. Put on one zero, their energies agreed within 0.13 meV per atom in nine of ten, but about one magnetic run in fifty ended in another state."}, "notes": ["A learned potential took the relaxation's first steps, and DFT finished it. No distortion of lower symmetry was looked for, except any that an order of spins or orbitals brings, so the crystal may be unstable against one.", "The values with spin–orbit coupling rest on a further run, with no atom moved. All the others leave it out. In our tests on six compounds, our DFT code and VASP differed by 0.01 eV per atom on average in the coupling's effect on the formation energy.", "The hull is built from a list of measured and predicted phases of these elements, in the same method. Most of those were relaxed by a learned potential and then loosely by DFT, which in a few left the potential's cell as it was.", "In our tests the cohesive energies of 22 transition metals missed by 0.4 eV per atom on average, and a compound carries its elements' errors in proportion.", "The states at the Fermi level are averaged over about 0.1 eV.", "The formation energy is relative to hcp Y (ferromagnetic in r²SCAN, unlike the real metal; the moments lower it by about 40 meV per atom) and fcc Au.", "A real form can lie above another if it is made at high pressure or temperature. DFT can also misrank two forms, as r²SCAN puts rutile above anatase, and hcp Co above bcc."], "structure": {"cell": {"a": 3.585}, "sites": [["Y", "1a", 0, 0, 0], ["Au", "1b", 0.5, 0.5, 0.5]], "relaxed_in": "r²SCAN", "before_relaxation": {"source": "a measured one from the Crystallography Open Database", "space_group": "Pm-3m", "cell": {"a": 3.559}, "sites": [["Y", "1a", 0, 0, 0], ["Au", "1b", 0.5, 0.5, 0.5]]}}, "values": {"formation_energy_eV_per_atom": -0.916, "energy_above_hull_meV_per_atom": 41, "cohesive_energy_eV_per_atom": 4.69, "band_gap_eV": 0.0, "states_at_fermi_level_per_eV_per_atom": 0.51, "unenhanced_sommerfeld_coefficient_mJ_per_K2_per_mol_of_atoms": 1.2, "density_g_per_cm3": 10.3, "volume_Å3_per_atom": 23.04, "magnetic_order": "none", "formation_energy_with_spin_orbit_eV_per_atom": -0.945, "band_gap_with_spin_orbit_eV": 0.0, "states_at_fermi_level_with_spin_orbit_per_eV_per_atom": 0.49, "dimensions_of_bonding": 3, "is_polar": false, "nearest_neighbours_Å": {"Y–Au": 3.1}, "neighbours": {"Y": "8 Au at 3.10 Å and 6 Y at 3.59 Å", "Au": "8 Y at 3.10 Å and 6 Au at 3.59 Å"}, "lowest_mixture_of_other_formulas": [{"formula": "Y3Au4", "space_group": "R-3", "share_of_atoms": 0.7, "formation_energy_eV_per_atom": -0.933, "structure_is_by_analogy": true}, {"formula": "Y2Au", "space_group": "Pnma", "share_of_atoms": 0.3, "formation_energy_eV_per_atom": -0.709, "structure_is_from": "the Materials Project"}], "energy_above_that_mixture_meV_per_atom": -50}, "measured": ["Measured at an unlisted temperature: a = 3.559 Å (Chao et al., Journal of Applied Physics, 1963; COD 1510318). The relaxed volume is 2.2% larger.", "Measured: volume 22.54 Å³/atom (diffraction)."], "notes_on_the_results": {"notes": ["The crystal lies 41 meV per atom above another structure of this formula, one from the Materials Project in space group Cmcm. That structure has a formation energy of −0.957 eV per atom and 23.8 Å³ per atom, and is listed with 4 atoms in its primitive cell. On its own mesh of k-points, that structure's gap is zero in r²SCAN. The Materials Project or the COD lists a sample in that space group.", "The relaxed crystal is itself among the listed phases, one from the Materials Project, and the Materials Project or the COD lists a sample in its space group.", "No lower state came from starting with parallel or opposed spins."]}, "run_times": {"relaxation_and_ground_state": ["Our DFT code, r²SCAN single point, 10 runs: from 4 s (2 atoms, 1,458 k-points, light settings) to 13 s (4 atoms, 864 k-points, spin-polarised, light settings) on 4 vCPUs (AMD EPYC), summing to 66 s.", "Our DFT code, r²SCAN relaxation, 2 runs (2 atoms): 7 s (2,048 k-points, 4 steps) and 7 s (4,394 k-points, 2 steps) on 4 vCPUs (AMD EPYC).", "Our DFT code, r²SCAN single point with band energies (2 atoms, 11×11×11 k-mesh, bands at 176 k-points): 6 s on 4 vCPUs (AMD EPYC).", "Our DFT code, r²SCAN single point with density of states (2 atoms, 3,456 k-points): 7 s on 4 vCPUs (AMD EPYC).", "Our DFT code, r²SCAN+SOC single point with density of states (2 atoms, 3,456 k-points): 12 s on 4 vCPUs (AMD EPYC).", "Together these used 7.0 vCPU-minutes."]}}